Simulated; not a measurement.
{"formula": "YAsO4", "space_group": "I4_1/amd", "property": "point defect", "of": {"defect": "As on Y's site"}, "method": {"name": "r²SCAN supercell at one k-point, searched from several starting structures in PBEsol, corrected for its size, and set against HSE06's band edges", "program": "VASP 6.6.1, with our DFT code for the band edges and the permittivity, and pydefect 0.10.1 for the correction"}, "notes": ["Charges from +2 to 0 were calculated, in a supercell of 48 atoms whose images lie 9.5 Å apart. There, at one mean-value k-point, away from Γ, VASP relaxed eleven defect structures with PBEsol, and then, with r²SCAN, the best at each charge that the defect held. A relaxation stops, often at its first step in the second functional, once it is predicted to gain under 4 meV more in the first or 8 meV in the second, and that gain is counted. One that runs out of steps may have up to 50 meV left. The size correction (after Kumagai and Oba) uses a static permittivity of 8.9 to 10.2 by axis.", "The remaining notes are on the crystal's structure and ground state.", "The gap in r²SCAN is typically 20 to 30% too narrow, by our tests."], "caution": "Some of these results are doubtful; see the notes after them.", "values": {"host_band_gap_eV": 6.11, "stable_charges": [2, 1, 0], "further_charges_may_be_stable": true, "transition_levels": [{"charges": "+2/+1", "above_valence_band_eV": 0.71, "below_conduction_band_eV": 5.4}, {"charges": "+1/0", "above_valence_band_eV": 1.03, "below_conduction_band_eV": 5.08}], "formation_energy_with_fermi_level_at_valence_band_top_eV": {"+2": -0.24, "+1": 0.47, "0": 1.5}, "formation_energy_with_fermi_level_in_mid_gap_eV": 1.5, "growth_for_these_energies": {"favours_the_defect": "most", "chemical_potentials_from_elements_at_0_K_eV": {"As": -1.51, "Y": -9.81}, "in_equilibrium_with": ["solid AsO₂ from the Materials Project"]}, "opposite_growth": {"chemical_potentials_from_elements_at_0_K_eV": {"As": -3.3, "Y": -8.03}, "in_equilibrium_with": ["O₂ gas at 1000 K and 1 bar", "solid Y₂O₃ from the Materials Project"], "adds_to_formation_energy_eV": 3.57}, "unpaired_electrons": {"+2": 0, "+1": 1, "0": 0}, "capture_of_a_carrier": {"charge_before": 1, "captures": "electron", "zero_phonon_line_eV": 5.08, "relaxation_energy_eV": 0.71, "mean_phonon_energy_meV": 75, "huang_rhys_factor": 9.5, "classical_barrier_to_nonradiative_capture_eV": 6.68, "emission_peak_if_radiative_eV": 4.37, "emission_width_at_300_K_eV": 0.58}}, "structure": {"origin_choice": 2, "cell": {"a": 7.067, "c": 6.297}, "sites": [["Y", "4a", 0, 0.75, 0.125], ["As", "4b", 0, 0.25, 0.375], ["O", "16h", 0, 0.0686, 0.2008]], "relaxed_in": "r²SCAN", "starting_structure": "a calculated one from the Materials Project"}, "ground_state": {"method": "r²SCAN", "program": "our DFT code", "energy_above_hull_meV_per_atom": 0, "magnetic_order": "none"}, "notes_on_the_results": {"notes": ["Aligned by the mean electrostatic potential, HSE06's valence-band top lies 0.83 eV below r²SCAN's, and its conduction-band bottom 0.43 eV above r²SCAN's, whose gap is 4.85 eV with the supercell's settings. Unless it is said below, a deep level stays put while those edges move, so its depth changes by that edge's shift.", "At a charge of +2, it has 6 O at 1.87 to 2.03 Å, where Y had 8 O at 2.30 to 2.42 Å (of which 2 O are now 3.06 to 3.11 Å away), and lies 0.5 Å off the site. At a charge of +1, with one unpaired electron and 59% of the atoms' spin on one As and three O, it has 6 O at 1.94 to 2.33 Å, where Y had 8 O at 2.30 to 2.42 Å (of which 2 O are now 2.74 to 2.96 Å away), and lies 0.4 Å off the site. At a charge of 0, it has 6 O at 2.02 to 2.39 Å, where Y had 8 O at 2.30 to 2.42 Å (of which 2 O are now 2.71 to 2.91 Å away), and lies 0.3 Å off the site.", "At a charge of +1 the defect can capture an electron from the conduction-band bottom, which frees 5.08 eV. The atoms then move, by 1.9 amu^½ Å in mass-weighted distance, and give 0.71 eV to phonons, so the emission peaks at 4.37 eV. Of that relaxation, 0.34 eV is the correction for the cell's size, mostly for the ions' polarisation beyond it. The motion and its forces are only those within the cell. By the forces that set off that motion, the phonons' mean energy is 75 meV, and so the Huang–Rhys factor is 9.5. That makes the band 0.55 eV wide at half its height in the cold, and 0.58 eV at 300 K. The two states' parabolas cross 6.7 eV up, which is the classical barrier to capture without light. Any error in HSE06's gap passes into these energies. Stiff modes rule the phonons' mean energy, so the Huang–Rhys factor is a lower bound. The electron is taken from its band's edge, though by this method it first traps itself in this crystal, by 0.84 eV, which would lower the zero-phonon line by as much. In our tests in GaN, this method's emission peaks were 0.15 to 0.9 eV too low.", "No run was made at a negative charge, since the search stops where PBEsol shows no level of the defect's own for more electrons, so such a state isn't ruled out.", "O₂ is taken as no richer than at 1000 K and 1 bar, and all else is at 0 K. With the Fermi level less than 0.12 eV above the valence-band top its energy is below zero, so it would form until it had pushed the Fermi level back.", "The level (+2/+1) lies inside r²SCAN's own valence band, and would leave the gap if it moved with that edge to HSE06's. Only the nearest neighbours are listed, so longer bonds may be left out. HSE06 often makes so wide a gap too narrow, by a few tenths of an eV or, in the widest, by over 2 eV, so levels may lie further from one edge or both than is given, and one just inside the true gap may be missed. The edges' error also passes into the formation energies of charged states, and of those with a shallow or localised carrier."], "on_the_method": {"known_error": "This sort of defect wasn't checked systematically, but donors' levels deeper than 0.1 eV were 0.4 eV from measured ones on average, and anion vacancies' 0.6 eV; formation energies were 0.5 eV off for Schottky and Frenkel pairs, nearly all in halides, and a like calculation of neutral oxygen vacancies was 0.8 eV off."}}, "run_times": {"this_property": ["Our DFT code, r²SCAN single point (12 atoms, 4×4×4 k-mesh): 3 s on 4 vCPUs (Intel Xeon 6975P-C).", "Our DFT code, HSE06 single point with band energies (12 atoms, 32 k-points, bands at 2 k-points): 23 s on 16 vCPUs (AMD EPYC).", "Our DFT code, r²SCAN single point with band energies (12 atoms, 5×5×5 k-mesh, bands at 4 k-points): 7 s on 4 vCPUs (AMD EPYC).", "Our DFT code, r²SCAN DFPT Γ-point phonons, permittivity and Born charges with their ground state (12 atoms, 4×4×4 k-mesh, further k-points of its own for the field's response): 17 s on 16 vCPUs (AMD EPYC).", "pydefect, finite-size charge corrections, 9 runs: 2 to 3 s each on 4 vCPUs, summing to 25 s.", "Its runs, timed or not, include those on the perfect crystal, and any on an element, but not those behind its hull of competing phases."]}}